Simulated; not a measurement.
{"material": "amorphous Nb₀.₆Si₀.₄O₂.₃ on monolayer MoTe₂", "family": "amorphous insulators on monolayer channels", "design": {"channel": "MoTe2", "host": "Nb", "guest": "Si", "share": 0.4, "nitrogen": 0}, "what": "one periodic stack of amorphous Nb₀.₆Si₀.₄O₂.₃ and monolayer MoTe₂, with two interfaces", "formula": "Mo12Nb26H8O103Si17Te24", "method": "A stack is periodic, with one perfect trigonal prismatic sheet of 12 formula units between the two faces of a film of the insulator. The film was melted and quenched alone by the learned potential PET-MAD, with every mass set to 25 u, and four hydrogens on each face, which extra anions balance (two H₂O in an oxide). Restraints kept it within 21 Å, the anions apart, and each hydrogen on an anion near its face. That potential, with D3's dispersion, laid the sheet on the film and set the stack's height. Then r²SCAN+rVV10 relaxed its atoms for up to about eight steps at Γ, and r²SCAN at one other k-point lined up the sheet and the film's middle by the potentials at their atoms. The insulator's edges are medians over 6 cells of the glass alone, which PET-MAD quenched and r²SCAN relaxed. They are from PBE0 with 1/ε∞ of exact exchange, in one snapshot of PET-MAD's zero-point and 300 K vibrations. The sheet is cut from the 2H crystal, as r²SCAN+rVV10 relaxes that. Its edges are the free sheet's in HSE06, each moved as spin–orbit coupling moves r²SCAN's. The code is our DFT code, but for the crystal, the spin–orbit shifts and the glass's ε∞, which are VASP's. VASP is version 6.6.1, in our patched build r9 for the channel, and our patched build r10 for the permittivity. Stacks and cells of the glass are tested by their structures, with limits of our own, and those that fail are left out of the means. A stack fails if its film flew apart in the melt, if its film is polarised, if it holds a molecule of N₂, or if it partly crystallised. A cell of the glass fails for either of the last two reasons, and also counts as partly crystallised if neighbouring cations' bond-order vectors q₆ overlap by over 0.5 on average. One with a bond between two anions is also run in r²SCAN on 2×2×2 k-points, and fails unless it has a gap of at least 0.5 eV there. Any that fail several tests are counted under only one. The method's own check against measurements was made without these tests. A film counts as polarised if its ions' formal charges, such as −2 for O, add up to a dipole of over 15 e Å, or if its potential varies by over 1 eV with depth. That potential is r²SCAN's at the atoms, less the bulk glass's, averaged over each of six layers 3 Å deep, and without the part that the two surfaces share in the median of this design's films. In 1 of the 6 cells of the glass that count, the relaxation stopped with a force of over 0.1 eV/Å left. The largest is 0.11 eV/Å. In 5 of the 6 cells of the glass that count, the conduction edge passes over a different number of empty levels in the snapshot than at rest, so its shift with the vibrations is partly a change of level. PET-MAD gives forces in two ways, as the gradient of its energy and by a quicker direct prediction, which needn't agree with it. The glass alone was quenched with the gradient. The stacks, and the glasses in the method's own check against measurements, were quenched with the direct forces.", "check_against_measurements": {"summary": "This method failed its check, against 20 barriers for holes by photoemission on MoS₂ and WS₂ of one or more layers. A change of insulator was 1.31 eV off (root mean square), where 0.5 was allowed and predicting no change gives 1.28. The values were 1.0 eV off, and the worst, one each of TiO₂ and ZnO, 2.5 eV. Three changes of channel on silica were 0.95 eV off, against 0.57. Six conduction edges by internal photoemission were from 0.4 eV too low to 1.4 eV too high. These figures are from before hydrogen was tethered to the anions in the melt. The channel's gap, which the barrier for electrons subtracts, is unchecked, as are the density, the permittivity and the bonds.", "properties": {}}, "caveats": ["A stack has a gap if r²SCAN gives it over 0.3 eV at its one k-point. The others are averaged in, and the mean is unsound if they are the majority.", "By our own rule, a cell is partly crystallised if its cations' strongest Bragg peak is over half a perfect crystal's. Glassy ones have 0.15 to 0.4 of it, and some lie between.", "The hybrid's gaps of these glasses can miss those of real films by about 2 eV either way. Silica's is 9.9 eV against a measured 8.9 (Afanas'ev and Stesmans, 2000).", "The quick quench leaves defects in some films, such as molecules of water, or silicon with under four anions."], "caution": "Some of these results are doubtful; see the notes after them.", "this_stack": {"electron_barrier_ev": -0.036, "hole_barrier_ev": 4.484, "r2scan_gap_at_one_k_point_ev": 0.602}, "mean_of_all_stacks": {"electron_barrier_ev": null, "hole_barrier_ev": null, "percent_with_a_gap": 46.667}, "stacks_in_the_mean": "15 of 16", "partly_crystallised": false, "strongest_bragg_peak_of_the_cations": 0.219, "closest_pair_across_without_hydrogen": {"atoms": "Te–O", "angstrom": 3.02}, "hydrogens_on_no_anion": 0, "oxygens_with_two_or_more_hydrogens": 2, "silicons_with_under_four_anions": 0, "quench_ps": 14.1, "structure_from_learned_potential": {"lattice_angstrom": [[12.271, 0.0, 0.0], [-6.135, 10.627, 0.0], [0.0, 0.0, 27.227]], "sites_fractional": [["Mo", 0.1616, 0.6638, 0.0655], ["Te", 0.8279, 0.3274, 0.9982], ["Te", 0.8281, 0.3304, 0.1306], ["Mo", 0.3277, 0.9965, 0.0656], ["Te", 0.9959, 0.6638, 0.9985], ["Te", 0.9902, 0.6599, 0.1293], ["Mo", 0.1605, 0.1622, 0.0665], ["Te", 0.8281, 0.8301, 0.9989], ["Te", 0.8275, 0.8286, 0.1311], ["Mo", 0.3291, 0.4975, 0.0656], ["Te", 0.995, 0.1615, 0.9999], ["Te", 0.9936, 0.1634, 0.1317], ["Mo", 0.4956, 0.83, 0.0656], ["Te", 0.1632, 0.4984, 1.0], ["Te", 0.1612, 0.4965, 0.1308], ["Mo", 0.4945, 0.3288, 0.065], ["Te", 0.1608, 0.9978, 1.0], ["Te", 0.1602, 0.994, 0.1318], ["Mo", 0.6614, 0.6625, 0.0648], ["Te", 0.3263, 0.3286, 0.9998], ["Te", 0.329, 0.3305, 0.1316], ["Mo", 0.8278, 0.996, 0.0657], ["Te", 0.4943, 0.6632, 0.999], ["Te", 0.4962, 0.6636, 0.1313], ["Mo", 0.6612, 0.163, 0.0652], ["Te", 0.3287, 0.8299, 0.0002], ["Te", 0.3289, 0.83, 0.1312], ["Mo", 0.8266, 0.4944, 0.0635], ["Te", 0.4935, 0.1615, 0.9989], ["Te", 0.4951, 0.1628, 0.1316], ["Mo", 0.9942, 0.8298, 0.0649], ["Te", 0.6595, 0.4949, 0.9982], ["Te", 0.6622, 0.4956, 0.1303], ["Mo", 0.9946, 0.3296, 0.0649], ["Te", 0.6614, 0.9959, 0.9993], ["Te", 0.6616, 0.9972, 0.1316], ["O", 0.7229, 0.9691, 0.7244], ["O", 0.1924, 0.0986, 0.4369], ["Si", 0.7461, 0.2239, 0.7919], ["Nb", 0.2927, 0.2499, 0.397], ["O", 0.3117, 0.9129, 0.5026], ["O", 0.1372, 0.5154, 0.3472], ["Nb", 0.5973, 0.2495, 0.4211], ["Nb", 0.7745, 0.4598, 0.7258], ["Nb", 0.018, 0.3506, 0.8511], ["Nb", 0.6836, 0.7326, 0.6269], ["Si", 0.596, 0.8972, 0.6911], ["O", 0.8445, 0.833, 0.5767], ["O", 0.4052, 0.608, 0.3853], ["Nb", 0.2829, 0.8725, 0.8563], ["O", 0.8432, 0.9724, 0.4179], ["O", 0.3886, 0.6419, 0.4817], ["O", 0.9284, 0.0789, 0.7849], ["O", 0.5151, 0.2147, 0.3028], ["O", 0.1677, 0.8269, 0.4165], ["O", 0.0368, 0.3855, 0.665], ["O", 0.0593, 0.7585, 0.7484], ["O", 0.2626, 0.3912, 0.5538], ["O", 0.9138, 0.6145, 0.6762], ["O", 0.4508, 0.3931, 0.5497], ["O", 0.3954, 0.9978, 0.602], ["O", 0.0225, 0.1596, 0.482], ["O", 0.3202, 0.9545, 0.2615], ["Si", 0.8968, 0.2715, 0.5666], ["O", 0.9969, 0.8865, 0.3928], ["Nb", 0.2565, 0.1258, 0.7089], ["O", 0.6822, 0.4022, 0.3821], ["O", 0.8281, 0.3853, 0.6714], ["O", 0.0402, 0.3794, 0.5562], ["O", 0.8966, 0.1833, 0.6115], ["O", 0.3907, 0.8049, 0.4214], ["O", 0.9623, 0.1418, 0.6947], ["O", 0.8868, 0.3799, 0.339], ["Si", 0.6665, 0.5718, 0.4679], ["O", 0.8313, 0.1773, 0.5211], ["O", 0.2918, 0.5476, 0.6633], ["O", 0.7076, 0.2529, 0.4694], ["Nb", 0.0162, 0.9218, 0.6159], ["O", 0.2823, 0.7029, 0.7828], ["O", 0.8616, 0.6818, 0.335], ["O", 0.163, 0.6406, 0.7071], ["O", 0.8218, 0.2026, 0.7479], ["Nb", 0.6886, 0.3411, 0.623], ["O", 0.9933, 0.5945, 0.3883], ["O", 0.6441, 0.8588, 0.6416], ["Si", 0.829, 0.8212, 0.5176], ["Si", 0.0092, 0.2441, 0.6513], ["O", 0.4145, 0.2201, 0.7503], ["O", 0.7863, 0.6084, 0.7552], ["Nb", 0.7143, 0.2997, 0.3126], ["O", 0.3227, 0.607, 0.5703], ["O", 0.8067, 0.3283, 0.5814], ["O", 0.6476, 0.4174, 0.6815], ["O", 0.1256, 0.8232, 0.3147], ["Nb", 0.2533, 0.3782, 0.7741], ["O", 0.5697, 0.1881, 0.6503], ["O", 0.2989, 0.1724, 0.2485], ["O", 0.2557, 0.135, 0.3411], ["O", 0.1684, 0.4572, 0.7539], ["Nb", 0.6986, 0.5473, 0.3447], ["O", 0.9672, 0.9106, 0.4932], ["O", 0.7786, 0.6777, 0.5015], ["O", 0.7034, 0.605, 0.4117], ["O", 0.3989, 0.5419, 0.7605], ["O", 0.1253, 0.515, 0.251], ["Nb", 0.0134, 0.0169, 0.4382], ["O", 0.1319, 0.7404, 0.2251], ["O", 0.9211, 0.874, 0.7673], ["O", 0.2586, 0.3597, 0.444], ["Si", 0.4547, 0.0445, 0.6567], ["Nb", 0.1064, 0.638, 0.7814], ["Nb", 0.017, 0.5362, 0.6694], ["O", 0.6226, 0.6288, 0.6743], ["O", 0.6084, 0.1075, 0.8032], ["O", 0.0984, 0.0832, 0.5815], ["Nb", 0.3265, 0.624, 0.7246], ["Nb", 0.0227, 0.7592, 0.3696], ["O", 0.0716, 0.5168, 0.8356], ["O", 0.5583, 0.2531, 0.5581], ["O", 0.3983, 0.8205, 0.8786], ["O", 0.3974, 0.3983, 0.8279], ["O", 0.5632, 0.6471, 0.574], ["Si", 0.4137, 0.5305, 0.3391], ["Si", 0.5796, 0.3897, 0.5428], ["O", 0.3501, 0.0021, 0.8085], ["O", 0.5779, 0.0614, 0.5325], ["O", 0.1021, 0.5787, 0.6109], ["Nb", 0.3351, 0.9183, 0.4321], ["Si", 0.2157, 0.8108, 0.2729], ["O", 0.8396, 0.2694, 0.8383], ["O", 0.1466, 0.2919, 0.6266], ["Si", 0.856, 0.093, 0.7376], ["O", 0.4864, 0.2529, 0.8513], ["O", 0.733, 0.2301, 0.2609], ["Nb", 0.4199, 0.0614, 0.5378], ["Si", 0.2201, 0.577, 0.2984], ["O", 0.6971, 0.3232, 0.7739], ["O", 0.5282, 0.9767, 0.678], ["O", 0.0213, 0.9994, 0.8526], ["Nb", 0.3603, 0.0834, 0.3116], ["Nb", 0.4236, 0.5487, 0.5324], ["O", 0.3348, 0.3811, 0.3482], ["O", 0.2568, 0.9418, 0.9069], ["Nb", 0.188, 0.4748, 0.601], ["O", 0.3156, 0.2154, 0.6411], ["O", 0.597, 0.7964, 0.4235], ["Nb", 0.9165, 0.752, 0.7244], ["O", 0.7354, 0.8718, 0.5018], ["O", 0.6812, 0.4722, 0.5858], ["Si", 0.4463, 0.7078, 0.4297], ["O", 0.151, 0.0685, 0.7687], ["O", 0.5353, 0.5643, 0.4788], ["O", 0.317, 0.1405, 0.5412], ["O", 0.0731, 0.1907, 0.3889], ["Nb", 0.0856, 0.293, 0.4398], ["O", 0.0086, 0.3931, 0.4231], ["O", 0.1366, 0.3015, 0.8279], ["O", 0.3444, 0.0337, 0.6919], ["Si", 0.7135, 0.9179, 0.4482], ["O", 0.6409, 0.4323, 0.4873], ["O", 0.4598, 0.0993, 0.4551], ["Nb", 0.485, 0.1683, 0.7993], ["O", 0.1089, 0.9996, 0.6761], ["O", 0.2719, 0.7272, 0.2954], ["O", 0.3411, 0.5581, 0.2945], ["O", 0.3756, 0.0012, 0.3663], ["O", 0.1218, 0.7483, 0.8357], ["O", 0.4853, 0.7716, 0.7164], ["O", 0.7126, 0.4514, 0.292], ["O", 0.5581, 0.5664, 0.3254], ["O", 0.8695, 0.8105, 0.6642], ["O", 0.2399, 0.2783, 0.7219], ["O", 0.6391, 0.1776, 0.3718], ["O", 0.0839, 0.8379, 0.5966], ["O", 0.9513, 0.5012, 0.7495], ["O", 0.6763, 0.0257, 0.4543], ["Si", 0.6965, 0.1279, 0.4959], ["O", 0.0252, 0.3438, 0.9142], ["O", 0.4487, 0.2826, 0.4126], ["Si", 0.0018, 0.4692, 0.3749], ["Nb", 0.2587, 0.2311, 0.5809], ["Si", 0.0119, 0.0093, 0.7936], ["H", 0.1079, 0.6521, 0.2242], ["H", 0.3592, 0.2174, 0.2227], ["H", 0.2843, 0.2337, 0.265], ["H", 0.0494, 0.4364, 0.2572], ["H", 0.4256, 0.7799, 0.8553], ["H", 0.4195, 0.3346, 0.8405], ["H", 0.0905, 0.9926, 0.8656], ["H", 0.4764, 0.4692, 0.8174]]}, "structure_after_r2scan": {"lattice_angstrom": [[12.271, 0.0, 0.0], [-6.135, 10.627, 0.0], [0.0, 0.0, 27.227]], "sites_fractional": [["Mo", 0.0782, 0.6617, 0.0649], ["Te", 0.746, 0.3261, 0.9969], ["Te", 0.7471, 0.3267, 0.1295], ["Mo", 0.247, 0.9951, 0.0635], ["Te", 0.9136, 0.661, 0.9976], ["Te", 0.9109, 0.6592, 0.1307], ["Mo", 0.0788, 0.1602, 0.064], ["Te", 0.7466, 0.8266, 0.9984], ["Te", 0.7456, 0.8257, 0.1303], ["Mo", 0.2476, 0.4949, 0.0637], ["Te", 0.9112, 0.157, 0.9978], ["Te", 0.9128, 0.1607, 0.1303], ["Mo", 0.4158, 0.8269, 0.0635], ["Te", 0.0799, 0.4971, 0.9986], ["Te", 0.0775, 0.492, 0.1284], ["Mo", 0.4136, 0.3268, 0.0636], ["Te", 0.0787, 0.9934, 0.998], ["Te", 0.0799, 0.9935, 0.13], ["Mo", 0.579, 0.6594, 0.064], ["Te", 0.2464, 0.3269, 0.9978], ["Te", 0.2466, 0.3275, 0.1296], ["Mo", 0.7464, 0.9931, 0.0646], ["Te", 0.4138, 0.6601, 0.9972], ["Te", 0.4133, 0.6604, 0.1303], ["Mo", 0.5803, 0.1601, 0.0636], ["Te", 0.2458, 0.8259, 0.9993], ["Te", 0.2504, 0.8294, 0.1288], ["Mo", 0.7471, 0.4934, 0.0635], ["Te", 0.4136, 0.1602, 0.9972], ["Te", 0.4142, 0.1607, 0.1292], ["Mo", 0.9127, 0.8259, 0.0643], ["Te", 0.58, 0.4935, 0.9977], ["Te", 0.5803, 0.4929, 0.1298], ["Mo", 0.9117, 0.3249, 0.063], ["Te", 0.5816, 0.9939, 0.9976], ["Te", 0.58, 0.9937, 0.1303], ["O", 0.7421, 0.9708, 0.724], ["O", 0.2123, 0.0954, 0.4374], ["Si", 0.7658, 0.2257, 0.7916], ["Nb", 0.3101, 0.2506, 0.3968], ["O", 0.3301, 0.9148, 0.504], ["O", 0.1485, 0.4974, 0.3428], ["Nb", 0.6119, 0.247, 0.4195], ["Nb", 0.7985, 0.4648, 0.7271], ["Nb", 0.0396, 0.3401, 0.8493], ["Nb", 0.7109, 0.7344, 0.6282], ["Si", 0.6155, 0.8945, 0.6909], ["O", 0.8685, 0.8384, 0.5772], ["O", 0.4238, 0.6132, 0.3877], ["Nb", 0.2733, 0.8836, 0.8606], ["O", 0.8653, 0.977, 0.418], ["O", 0.4142, 0.6512, 0.4842], ["O", 0.9482, 0.0854, 0.7833], ["O", 0.5247, 0.2044, 0.3017], ["O", 0.183, 0.8228, 0.419], ["O", 0.0578, 0.3885, 0.6648], ["O", 0.0894, 0.7659, 0.7466], ["O", 0.2863, 0.3978, 0.554], ["O", 0.937, 0.6188, 0.6763], ["O", 0.4749, 0.3998, 0.5515], ["O", 0.4176, 0.0048, 0.6021], ["O", 0.041, 0.1569, 0.4832], ["O", 0.3352, 0.9433, 0.2622], ["Si", 0.921, 0.2806, 0.5658], ["O", 0.0103, 0.8795, 0.3954], ["Nb", 0.2791, 0.1289, 0.7096], ["O", 0.696, 0.4004, 0.3826], ["O", 0.851, 0.39, 0.6727], ["O", 0.0653, 0.3872, 0.5558], ["O", 0.9196, 0.1891, 0.6096], ["O", 0.4129, 0.8114, 0.4227], ["O", 0.98, 0.1426, 0.6927], ["O", 0.8962, 0.3748, 0.3397], ["Si", 0.6876, 0.5745, 0.4689], ["O", 0.8559, 0.1903, 0.5192], ["O", 0.3135, 0.5474, 0.6636], ["O", 0.724, 0.2564, 0.468], ["Nb", 0.0407, 0.9262, 0.6156], ["O", 0.3042, 0.6943, 0.7842], ["O", 0.8811, 0.6786, 0.3346], ["O", 0.1866, 0.638, 0.7089], ["O", 0.8391, 0.2054, 0.7458], ["Nb", 0.7118, 0.3449, 0.6245], ["O", 0.0187, 0.5927, 0.3853], ["O", 0.6665, 0.857, 0.6419], ["Si", 0.8505, 0.8265, 0.5182], ["Si", 0.0304, 0.2478, 0.6503], ["O", 0.4325, 0.2246, 0.7521], ["O", 0.8163, 0.6152, 0.756], ["Nb", 0.7262, 0.2949, 0.3117], ["O", 0.3495, 0.6138, 0.5723], ["O", 0.8323, 0.3378, 0.5819], ["O", 0.6684, 0.4168, 0.6834], ["O", 0.1467, 0.8327, 0.3176], ["Nb", 0.2798, 0.3717, 0.7733], ["O", 0.6001, 0.1877, 0.6508], ["O", 0.2874, 0.131, 0.2469], ["O", 0.2743, 0.1397, 0.3411], ["O", 0.1949, 0.4507, 0.753], ["Nb", 0.7173, 0.5476, 0.345], ["O", 0.9888, 0.9131, 0.494], ["O", 0.7979, 0.6824, 0.5025], ["O", 0.729, 0.6051, 0.4129], ["O", 0.4244, 0.5363, 0.7592], ["O", 0.1604, 0.5177, 0.2453], ["Nb", 0.0346, 0.0166, 0.4381], ["O", 0.121, 0.7258, 0.232], ["O", 0.9467, 0.8812, 0.7665], ["O", 0.2745, 0.3567, 0.4465], ["Si", 0.4789, 0.0469, 0.6566], ["Nb", 0.1304, 0.6343, 0.7837], ["Nb", 0.0406, 0.5412, 0.6702], ["O", 0.6498, 0.6309, 0.6757], ["O", 0.6263, 0.1088, 0.8006], ["O", 0.1224, 0.0881, 0.5818], ["Nb", 0.3504, 0.62, 0.7263], ["Nb", 0.0408, 0.7562, 0.3705], ["O", 0.0972, 0.5095, 0.8342], ["O", 0.5799, 0.2579, 0.5608], ["O", 0.3911, 0.8515, 0.8933], ["O", 0.4193, 0.3985, 0.8306], ["O", 0.5902, 0.6512, 0.5743], ["Si", 0.4353, 0.537, 0.3416], ["Si", 0.6031, 0.3947, 0.5449], ["O", 0.3593, 0.9978, 0.8084], ["O", 0.601, 0.0687, 0.5326], ["O", 0.127, 0.5841, 0.6121], ["Nb", 0.3506, 0.9197, 0.433], ["Si", 0.2232, 0.8028, 0.274], ["O", 0.8598, 0.2642, 0.8376], ["O", 0.1686, 0.296, 0.6261], ["Si", 0.8743, 0.0965, 0.736], ["O", 0.5041, 0.245, 0.8521], ["O", 0.7482, 0.2292, 0.2602], ["Nb", 0.4403, 0.0648, 0.5373], ["Si", 0.2379, 0.571, 0.2964], ["O", 0.7245, 0.3313, 0.7756], ["O", 0.5444, 0.9696, 0.6762], ["O", 0.0333, 0.0073, 0.8525], ["Nb", 0.3695, 0.0761, 0.31], ["Nb", 0.4494, 0.5553, 0.5336], ["O", 0.3566, 0.388, 0.3521], ["O", 0.2226, 0.9617, 0.8985], ["Nb", 0.2125, 0.4799, 0.6016], ["O", 0.3386, 0.2162, 0.6399], ["O", 0.6195, 0.8019, 0.4244], ["Nb", 0.9469, 0.7592, 0.7249], ["O", 0.7582, 0.8788, 0.5026], ["O", 0.7051, 0.4775, 0.5879], ["Si", 0.4689, 0.7149, 0.4314], ["O", 0.1724, 0.0775, 0.7693], ["O", 0.5553, 0.5668, 0.4782], ["O", 0.341, 0.1474, 0.5397], ["O", 0.0935, 0.1894, 0.3904], ["Nb", 0.1026, 0.2914, 0.4414], ["O", 0.0256, 0.3894, 0.4217], ["O", 0.1598, 0.2938, 0.8247], ["O", 0.3739, 0.0414, 0.6935], ["Si", 0.7365, 0.9237, 0.4486], ["O", 0.6639, 0.4378, 0.4898], ["O", 0.477, 0.1002, 0.4566], ["Nb", 0.4977, 0.1607, 0.7996], ["O", 0.133, 0.9989, 0.6766], ["O", 0.2764, 0.7181, 0.2979], ["O", 0.3654, 0.5631, 0.2963], ["O", 0.3867, 0.003, 0.3682], ["O", 0.1297, 0.7394, 0.8356], ["O", 0.5079, 0.7694, 0.7174], ["O", 0.7204, 0.4467, 0.2928], ["O", 0.5799, 0.5734, 0.3286], ["O", 0.8947, 0.8134, 0.6638], ["O", 0.2616, 0.2788, 0.7173], ["O", 0.651, 0.1718, 0.3706], ["O", 0.1084, 0.8429, 0.5956], ["O", 0.9756, 0.5043, 0.7495], ["O", 0.6999, 0.032, 0.4544], ["Si", 0.7184, 0.135, 0.4954], ["O", 0.0537, 0.3342, 0.9113], ["O", 0.4651, 0.2826, 0.4143], ["Si", 0.0187, 0.4623, 0.3724], ["Nb", 0.2826, 0.2359, 0.5808], ["Si", 0.0319, 0.0166, 0.7938], ["H", 0.1135, 0.6453, 0.2237], ["H", 0.3211, 0.1415, 0.2136], ["H", 0.2643, 0.1947, 0.2524], ["H", 0.1078, 0.4294, 0.2388], ["H", 0.4329, 0.8063, 0.883], ["H", 0.4422, 0.3355, 0.8434], ["H", 0.0988, 0.0026, 0.8705], ["H", 0.4976, 0.474, 0.8231]]}, "definitions": "The barrier for holes is the channel's valence edge less the insulator's, and that for electrons is the insulator's conduction edge less the channel's. By our own rule, the glass's valence edge passes over one filled level for every 20 anions, which in oxides usually puts it 0.2 to 0.7 eV under the highest, and with nitrogen can put it further. Its conduction edge passes over up to as many empty levels that are spread over fewer than ten atoms.", "notes_on_the_results": {"caveats": ["The barriers rest on the dipoles of the film's faces, which the potential and the assumed amount of hydrogen set, and the standard errors leave that out. The potential feels no long-range field, and nothing keeps a film unpolarised. So a stack's barriers are for the film's middle, between faces whose own can differ by up to 1 eV in the stacks that count. An insulator that is grown on a sheet may meet it quite differently, and its screening of the sheet's gap isn't included."], "why_null": "Most of this design's stacks have no gap, so charge can cross their interfaces and pin the line-up. The mean barriers are left null, as are those of each stack with no gap."}, "run_times": ["r²SCAN and HSE06 on the channel in our DFT code, 2 runs (3 to 12 atoms): 17 to 235 s each on 16 vCPUs (AMD EPYC, Intel Xeon).", "melt and quench of the film with PET-MAD, 16 runs (154 atoms): 963 to 2,609 s each on 4 vCPUs (AMD EPYC, Intel Xeon).", "relaxation of the sheet on the film with PET-MAD and D3, 16 runs (190 atoms): 459 to 737 s each on 4 vCPUs (AMD EPYC).", "r²SCAN+rVV10 relaxation of the stack in our DFT code, 16 runs (190 atoms): 121 to 253 s each on 16 vCPUs (AMD EPYC, Intel Xeon).", "melt, quench and vibrations of the glass with PET-MAD, on its energy's gradient, 6 runs (99 atoms): 3,130 to 3,443 s each on 4 vCPUs (AMD EPYC).", "r²SCAN relaxation of the glass in our DFT code, 6 runs (99 atoms): 164 to 548 s each on 16 vCPUs (AMD EPYC, Intel Xeon).", "levels of the glass in our DFT code, once with HSE06 and twice with dielectric-dependent PBE0, 6 runs (99 atoms): 202 to 544 s each on 16 vCPUs (AMD EPYC, Intel Xeon)."]}